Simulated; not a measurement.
{"formula": "Zr(HPO3)2", "space_group": "P-3", "property": "one free layer's structure and bands, and the energy to peel it off the crystal", "method": {"name": "r²SCAN+rVV10, with HSE06 for the gap that is marked so", "program": "dft", "known_error": "In our tests its exfoliation energies lay within the wide scatter of measurements for three crystals and 35% under the one measurement for a fourth, the gaps of 11 monolayers were on average a fifth narrower than tunnelling spectra give on a substrate (which itself narrows them), and the ionisation energies of three dichalcogenides were within 0.15 eV of the usual values on a substrate, so that with the narrow gaps their affinities came out 0.4 to 0.6 eV too large, while wide-gap BN's ionisation energy was 1.5 eV too small. Those tests were all without HSE06."}, "notes": ["Energies are for each Å² that the layer has in the crystal.", "The layer's values leave out spin–orbit coupling.", "The shortest contact between the crystal's layers is H–O.", "The layer was relaxed with about 14 Å of vacuum between its images, keeping its symmetry, and wasn't tested for distortions or unstable vibrations. Its cell is converged to about 0.3% by its stress, with any steps made between relaxations in fixed cells.", "The space group and the ground state are the bulk crystal's, as are the sizes of the errors in the later notes, though their warnings about the method hold for the layer too.", "The remaining notes are on the crystal's structure and ground state.", "The gap in r²SCAN+rVV10 is typically 20 to 30% too narrow, by our tests."], "caution": "Some of these results are doubtful; see the notes after them.", "values": {"exfoliation_energy_meV_per_Å2": 16.8, "exfoliation_energy_meV_per_atom": 39, "layer_band_gap_eV": 5.53, "layer_gap_is_direct": true, "layer_valence_top_at": "Γ", "layer_conduction_bottom_at": "Γ", "layer_band_gap_hse06_eV": 6.73, "layer_ionisation_energy_eV": 7.28, "layer_electron_affinity_eV": 1.75, "layer_magnetic_order": "none", "layer_thickness_between_outermost_nuclei_Å": 6.07, "layer_strain_when_freed_percent": -1.9, "layer_spacing_in_the_crystal_Å": 5.3, "shortest_contact_between_layers_Å": 2.76}, "structure": {"free_layer": {"layer_group_in_its_standard_setting": "p-3", "cell": {"a": 5.331, "b": 5.331, "gamma": 120.0}, "columns": ["element", "x", "y", "height_Å"], "atoms": [["Zr", 0.0, 0.0, 0.0], ["H", 0.6667, 0.3333, -3.033], ["H", 0.3333, 0.6667, 3.033], ["P", 0.6667, 0.3333, -1.637], ["P", 0.3333, 0.6667, 1.637], ["O", 0.3595, 0.2431, -1.198], ["O", 0.7569, 0.1164, -1.198], ["O", 0.8836, 0.6405, -1.198], ["O", 0.1164, 0.3595, 1.198], ["O", 0.2431, 0.8836, 1.198], ["O", 0.6405, 0.7569, 1.198]], "relaxed_in": "r²SCAN+rVV10"}, "bulk_crystal": {"cell": {"a": 5.433, "c": 5.295}, "sites": [["Zr", "1a", 0, 0, 0], ["H", "2d", "1/3", "2/3", 0.4294], ["P", "2d", "1/3", "2/3", 0.6927], ["O", "6g", 0.1452, 0.3597, 0.7771]], "relaxed_in": "r²SCAN+rVV10", "starting_structure": "a calculated one from the Materials Project"}}, "ground_state": {"method": "r²SCAN+rVV10", "program": "dft", "energy_above_hull_meV_per_atom": 0, "magnetic_order": "none"}, "notes_on_the_results": {"notes": ["Where the edges lie is less sure than the gap, since other valleys may come close.", "In HSE06, by the DFT code, at the same positions and without spin–orbit coupling, the layer's gap is 6.73 eV, direct or nearly so. The crystal's gap in HSE06 is 6.22 eV."]}, "run_times": {"this_property": ["r²SCAN+rVV10 single point, 7 runs (11 atoms): from 8 s to 11 s (both of those: 5×5×5 k-mesh) on 4 vCPUs (AMD EPYC), summing to 63 s.", "r²SCAN+rVV10 relaxation in a fixed cell, 4 runs (11 atoms): from 7 s (25 k-points, cell with vacuum, 4 steps) to 11 s (5×5×5 k-mesh, 6 steps) on 16 vCPUs (AMD EPYC), summing to 35 s.", "r²SCAN+rVV10 single point with band energies (11 atoms, 25 k-points, bands at 24 k-points, cell with vacuum): 7 s on 16 vCPUs (AMD EPYC).", "r²SCAN+rVV10 single point with band energies (11 atoms, 25 k-points, bands at 8 k-points, cell with vacuum): 10 s on 4 vCPUs (AMD EPYC).", "HSE06 single point with band energies (11 atoms, 16 k-points, bands at 2 k-points, cell with vacuum): 15 s on 16 vCPUs (AMD EPYC).", "HSE06 single point (11 atoms, 4×4×4 k-mesh): 8 s on 16 vCPUs (AMD EPYC).", "Together these used 22 vCPU-minutes."]}}